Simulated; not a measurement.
{"material": "amorphous Hf₇₇Si₂₃ oxynitride with 25% N", "family": "amorphous high-κ oxides", "design": {"base": "Hf", "second": "Si", "second_percent": 23, "third": null, "third_percent": 0, "fourth": null, "fourth_percent": 0, "nitrogen": 25}, "nominal_atomic_percent": {"Hf": 27.72, "N": 16.0, "O": 48.0, "Si": 8.28}, "method": "One cell of this glass, which learned potentials quenched from the melt and DFT then relaxed. One cell's values scatter about the glass's. Springs kept the hot anions from pairing. So fast a quench leaves more disorder than a real glass has, and the composition may really crystallise or unmix. VASP then calculated the cells in r²SCAN+rVV10 at one k-point, without spin. A cell counts as relaxed if no force is over 0.15 eV/Å. A learned potential proposes how the ions follow a strain or a field, and directions in which it slides are pinned. That can leave one cell's modulus a fifth too high. The moduli are Voigt's averages, an upper bound. Neighbours are counted within 1.32 times the cation's usual distance to its three nearest anions, and their means are over the cations. The mean bond length averages each kind of bond's median. The formation energy is from the elements' crystals and molecules, whose runs had their own cutoff and k-meshes, with no correction. The electrons' responses are plain r²SCAN's. The spectrum is of independent electrons on a finer mesh, with the empty bands raised by HSE06's shift. Tauc's line is fitted where α is 30,000 to 200,000 per cm, and no gap is given where it ends well below the cells' lowest transitions. The index is at 633 nm, from ε∞ in a finite field, with that spectrum's dispersion.", "check_against_measurements": {"summary": "Against measurements on dense films and bulk glasses of oxides and oxynitrides, this method's mean error, and its root-mean-square error in a change, were: density 1% low and 5% (45 cases); Young's modulus 18% low and 21% (29 cases); index 1% high and 3% (34 cases); dielectric constant κ 3% low and 37% (76 cases); Tauc gap 13% low and 23% (31 cases, and 1 with no value). Over amorphous materials of all sorts, they were 1% high and 2% for 50 bond lengths, and 1% high and 13% for 53 coordination numbers. No formation energy or thermal conductivity was compared.", "properties": {"density": {"bar": "met", "least_change_taken_as_resolved": "12%"}, "Young's modulus": {"bar": "missed, with an error in a change of 21% (23% among films), against a bar of 11% and 64% for predicting no change", "least_change_taken_as_resolved": "26%"}, "refractive index": {"bar": "missed, with an error in a change of 4.1% among films, against a bar of 3.5% and 19% for predicting no change", "least_change_taken_as_resolved": "7%"}, "dielectric constant κ": {"bar": "missed, with an error in a change of 37% (45% among films), against a bar of 15% and 90% for predicting no change", "least_change_taken_as_resolved": "57%"}, "Tauc gap": {"bar": "missed, with an error in a change of 23%, against a bar of 9% and 39% for predicting no change", "least_change_taken_as_resolved": "26%"}, "mean bond length": {"bar": "missed, with an error in a change of 2.7% among films, against a bar of 2% and 22% for predicting no change", "least_change_taken_as_resolved": "4%"}, "mean coordination number": {"bar": "missed, with an error in a change of 13% (15% among films), against a bar of 10% and 69% for predicting no change", "least_change_taken_as_resolved": "17%"}}}, "atoms_in_the_cell": {"Hf": 28, "N": 16, "O": 48, "Si": 8}, "density_g_per_cm3": 8.385, "youngs_modulus_gpa": 145.826, "mean_coordination": 5.75, "mean_bond_length_angstrom": 2.051, "formation_energy_ev_per_atom": -2.996, "static_dielectric_constant": 17.764, "refractive_index": 2.169, "tauc_gap_ev": 4.234, "bulk_modulus_gpa": 124.468, "shear_modulus_gpa": 55.883, "electronic_dielectric_constant": 4.518, "hse06_gap_between_levels_at_gamma_ev": 4.315, "failures": [], "structure_from_the_learned_potential": {"cubic_cell_side_angstrom": 10.745, "positions_angstrom": {"Hf": [[10.072, 7.351, 2.609], [6.844, 8.81, 2.437], [7.072, 5.934, 0.815], [0.228, 1.818, 2.144], [5.61, 8.374, 9.448], [6.171, 1.27, 3.801], [10.638, 1.544, 8.651], [5.191, 9.177, 5.284], [10.119, 4.542, 0.122], [3.392, 5.979, 7.076], [8.957, 9.485, 0.03], [2.565, 3.063, 10.109], [9.418, 2.749, 5.655], [8.292, 1.734, 0.553], [1.921, 4.804, 2.256], [0.755, 7.537, 10.339], [4.814, 3.272, 1.768], [4.285, 3.636, 5.05], [9.079, 6.481, 8.346], [7.511, 5.618, 4.993], [10.599, 6.04, 5.46], [1.973, 8.492, 5.398], [3.711, 8.174, 1.536], [5.41, 0.464, 0.46], [8.799, 10.471, 4.598], [2.592, 10.404, 8.694], [7.459, 0.562, 8.166], [4.839, 6.452, 3.835]], "N": [[5.419, 5.394, 6.073], [0.22, 4.707, 3.603], [4.823, 1.755, 5.295], [0.85, 1.808, 6.347], [4.453, 0.883, 2.512], [8.718, 5.44, 6.564], [4.669, 7.527, 7.801], [3.506, 4.506, 0.721], [4.952, 8.369, 3.214], [9.373, 3.063, 1.815], [10.136, 1.415, 4.136], [1.167, 3.304, 0.906], [2.843, 4.092, 6.359], [6.708, 10.101, 4.147], [5.296, 6.685, 10.71], [0.262, 9.932, 5.353]], "O": [[3.586, 1.267, 7.747], [2.775, 6.987, 0.031], [7.461, 10.502, 1.172], [10.135, 7.833, 6.854], [9.701, 8.159, 9.41], [1.819, 9.082, 9.913], [8.905, 9.028, 3.159], [0.234, 10.332, 8.037], [8.397, 3.982, 4.162], [1.802, 0.953, 3.635], [9.94, 0.535, 1.138], [7.894, 7.905, 0.865], [2.508, 9.281, 7.067], [2.572, 9.663, 2.143], [3.241, 6.431, 2.651], [7.812, 1.553, 4.995], [6.304, 4.177, 0.843], [8.995, 5.547, 1.903], [1.613, 1.176, 9.756], [3.342, 9.993, 4.636], [5.55, 4.364, 3.567], [4.435, 10.118, 9.602], [3.421, 5.117, 8.986], [0.739, 7.467, 4.015], [9.033, 6.693, 4.287], [7.089, 6.996, 8.233], [6.533, 7.597, 5.65], [4.141, 2.042, 0.118], [8.989, 1.892, 7.392], [9.067, 0.453, 9.572], [1.241, 3.283, 8.46], [8.69, 10.046, 6.632], [3.178, 3.583, 3.308], [0.131, 4.201, 6.32], [6.21, 2.001, 7.588], [7.225, 9.521, 9.277], [6.74, 6.6, 2.907], [9.582, 2.856, 9.935], [0.101, 5.781, 9.332], [6.739, 1.397, 9.994], [1.614, 6.662, 6.416], [8.412, 5.475, 10.07], [5.375, 9.158, 0.856], [10.544, 8.591, 1.057], [3.771, 7.429, 5.292], [5.647, 10.423, 6.884], [6.614, 1.975, 1.909], [0.589, 6.142, 1.213]], "Si": [[9.462, 4.307, 2.936], [10.245, 9.474, 6.877], [5.987, 6.795, 7.035], [4.962, 1.236, 6.922], [1.443, 3.338, 6.824], [3.867, 5.792, 10.433], [0.757, 0.804, 4.991], [3.161, 0.044, 3.18]]}}, "structure_relaxed_by_dft": {"cubic_cell_side_angstrom": 10.717, "positions_angstrom": {"Hf": [[9.988, 7.387, 2.595], [6.784, 8.884, 2.374], [7.063, 5.9, 0.822], [0.242, 1.808, 2.16], [5.617, 8.355, 9.358], [6.151, 1.435, 3.821], [10.616, 1.559, 8.639], [5.246, 9.134, 5.165], [10.101, 4.55, 0.107], [3.344, 5.937, 7.076], [8.938, 9.465, 0.003], [2.585, 3.094, 10.095], [9.361, 2.757, 5.699], [8.295, 1.732, 0.512], [1.922, 4.946, 2.207], [0.773, 7.541, 10.295], [4.88, 3.271, 1.769], [4.462, 3.653, 5.195], [9.061, 6.449, 8.297], [7.409, 5.569, 4.901], [10.521, 6.027, 5.414], [1.945, 8.444, 5.423], [3.455, 8.42, 1.235], [5.42, 0.51, 0.434], [8.749, 10.452, 4.62], [2.523, 10.306, 8.752], [7.406, 0.585, 8.116], [4.534, 6.52, 3.583]], "N": [[5.475, 5.328, 6.068], [0.274, 4.72, 3.538], [4.7, 1.648, 5.286], [0.758, 1.814, 6.436], [4.422, 0.973, 2.538], [8.67, 5.435, 6.507], [4.664, 7.429, 7.761], [3.544, 4.535, 0.748], [4.899, 8.41, 3.114], [9.359, 3.043, 1.803], [10.095, 1.406, 4.151], [1.212, 3.331, 0.957], [2.873, 4.014, 6.368], [6.709, 10.11, 4.098], [5.34, 6.666, 10.635], [0.31, 9.933, 5.404]], "O": [[3.447, 1.044, 7.658], [2.788, 6.936, 10.466], [7.462, 10.433, 1.115], [10.128, 7.804, 6.82], [9.72, 8.145, 9.355], [2.037, 9.154, 10.384], [8.887, 9.039, 3.16], [0.275, 10.264, 8.118], [8.47, 3.967, 4.173], [1.858, 1.111, 3.784], [9.94, 0.535, 1.134], [7.921, 7.835, 0.972], [2.327, 8.961, 7.269], [2.474, 9.801, 2.258], [2.962, 6.778, 2.363], [7.765, 1.534, 5.1], [6.358, 4.108, 0.824], [8.99, 5.519, 1.88], [1.612, 1.194, 9.742], [3.32, 9.947, 4.721], [5.883, 3.512, 3.666], [4.425, 10.07, 9.503], [3.495, 4.969, 8.944], [0.673, 7.499, 4.031], [8.935, 6.653, 4.199], [7.102, 7.022, 8.196], [6.549, 7.577, 5.629], [4.15, 2.063, 0.105], [8.901, 1.95, 7.451], [9.051, 0.454, 9.547], [1.23, 3.323, 8.475], [8.712, 10.039, 6.668], [3.558, 4.422, 3.448], [0.139, 4.203, 6.266], [6.032, 1.952, 7.578], [7.243, 9.493, 9.254], [6.495, 6.244, 2.934], [9.574, 2.866, 9.907], [0.123, 5.779, 9.285], [6.744, 1.406, 9.912], [1.59, 6.541, 6.332], [8.404, 5.465, 10.035], [5.325, 9.179, 0.796], [10.518, 8.583, 1.024], [3.737, 7.343, 5.24], [5.653, 10.305, 6.864], [6.574, 1.842, 1.753], [0.584, 6.173, 1.136]], "Si": [[9.476, 4.289, 2.92], [10.259, 9.447, 6.9], [6.003, 6.765, 6.997], [4.856, 1.092, 6.875], [1.43, 3.346, 6.831], [3.929, 5.751, 10.354], [0.738, 0.844, 5.044], [3.167, 0.138, 3.299]]}}, "run_times": ["melt and quench on the learned potential PET-MAD-S 1.6 (with VASP's single points, to correct its pressure), 6 runs (100 atoms): 3,628 to 6,897 s each on 4 vCPUs (AMD EPYC, Intel Xeon).", "r²SCAN+rVV10 relaxation in VASP, 6 runs (100 atoms): 269 to 921 s each on 16 vCPUs (AMD EPYC, Intel Xeon).", "r²SCAN response to a field in VASP, 4 runs (100 atoms): 851 to 4,048 s each on 16 vCPUs (AMD EPYC, Intel Xeon).", "r²SCAN+rVV10 force constants in VASP, 4 runs (100 atoms): 481 to 1,805 s each on 16 vCPUs (AMD EPYC, Intel Xeon).", "r²SCAN+rVV10 elastic constants in VASP, 6 runs (100 atoms): 765 to 1,446 s each on 16 vCPUs (AMD EPYC, Intel Xeon).", "HSE06 levels in VASP, 4 runs (100 atoms): 170 to 264 s each on 16 vCPUs (AMD EPYC, Intel Xeon).", "r²SCAN optical spectrum in VASP, 4 runs (100 atoms): 527 to 1,026 s each on 16 vCPUs (AMD EPYC, Intel Xeon)."]}